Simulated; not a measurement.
{"formula": "LaSF", "space_group": "P4/nmm", "property": "orbital make-up of the electronic states", "method": {"name": "r²SCAN, with Löwdin's projections of the states", "program": "our DFT code", "known_error": "In our tests on 61 crystals, our DFT code and VASP agreed within 0.05 eV on a centre and 1 point on a share nine times in ten, but another choice of orbitals often changes a share by 10 to 60% of itself, and typically moves a centre by 0.1 eV, or by 0.3 for an early metal's d and 0.7 for a metal's p."}, "notes": ["Our DFT code projects the states on free atoms' orbitals, made orthogonal by Löwdin's method, and our own script averages over energy, so counts and shares are approximate.", "A shell's centre is the mean energy of the middle 80% of its filled states, over all its element's atoms, and its marks are the means around their 10% and 90% points. Its count includes its share of the bonds, so a formally empty shell has one too.", "What a shell has below the lowest energy that is counted, as in the 2s bands of N, O and F, is left out, so its count can be short.", "Energies are from the valence-band top, and states are counted down to −12 eV. A shell may have gaps between its marks, so its centre is a mean and needn't be a level. Weight in a distant band can pull a mark far out, and the centre too.", "The shares of the highest filled and the lowest empty state are means over any states that are degenerate with them. Those within 0.3 eV can differ, since a flatter band nearby can outweigh that state.", "The rest of the states lies in shells that aren't named, such as most elements' outer s, or in no orbital, as between the atoms. Most metals' empty p shells aren't projected on, so their neighbours' counts and shares take in part of that weight.", "The d shell of La is wide enough to take in part of the neighbours' states, so its weight in the filled states can be too high.", "The f shell of La is empty in the free atom, so its count is mixed in from other states, and its weight in the filled states depends much on the projection.", "r²SCAN puts the empty f levels of La too low, so their share of the lowest empty states can be too high.", "The remaining notes are on the crystal's structure and ground state.", "The gap in r²SCAN is typically 20 to 30% too narrow, by our tests."], "caution": "The crystal's structure or ground state is in some doubt; see the notes after the results.", "values": {"filled_shells": {"La 5d": {"electrons_per_atom": 1.4, "centre_eV": -3.41, "lower_mark_eV": -9.7, "upper_mark_eV": -0.9}, "La 4f": {"electrons_per_atom": 0.2, "centre_eV": -2.09, "lower_mark_eV": -6.1, "upper_mark_eV": -0.4}, "S 3p": {"electrons_per_atom": 4.6, "centre_eV": -1.35, "lower_mark_eV": -2.4, "upper_mark_eV": -0.5}, "F 2p": {"electrons_per_atom": 5.5, "centre_eV": -5.2, "lower_mark_eV": -5.7, "upper_mark_eV": -4.4}}, "shares_within_0.3_eV_of_the_valence_band_top_percent": {"S 3p": 84, "La 4f": 5, "La 5d": 3, "F 2p": 3, "the rest": 4}, "shares_within_0.3_eV_of_the_conduction_band_bottom_percent": {"La 5d": 77, "La 4f": 14, "S 3p": 1, "the rest": 8}, "shares_of_the_highest_filled_state_percent": {"S 3p": 84, "F 2p": 8, "La 4f": 2, "the rest": 6}, "shares_of_the_lowest_empty_state_percent": {"La 5d": 82, "La 4f": 10, "the rest": 8}}, "structure": {"origin_choice": 2, "cell": {"a": 4.054, "c": 6.972}, "sites": [["La", "2c", 0.25, 0.25, 0.2299], ["S", "2c", 0.25, 0.25, 0.6517], ["F", "2a", 0.75, 0.25, 0]], "relaxed_in": "r²SCAN", "starting_structure": "a measured one from the Crystallography Open Database"}, "ground_state": {"method": "r²SCAN", "program": "our DFT code", "energy_above_hull_meV_per_atom": 0, "magnetic_order": "none"}, "notes_on_the_results": {"notes": ["The remaining notes are on the crystal's structure and ground state.", "Learned potentials relaxed some other structures of this formula and put them higher, and DFT didn't calculate them, so one may still be lower."]}, "run_times": {"this_property": ["Our DFT code, r²SCAN single point with density of states (6 atoms, 144 k-points, 1,568-point k-mesh for the density of states): 8 s on 4 vCPUs (AMD EPYC)."]}}